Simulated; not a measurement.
{"formula": "C12H2AgCl2N4", "space_group": "P2/c", "property": "optical response and colour of a metal", "method": {"name": "r²SCAN+rVV10", "program": "dft", "known_error": "In our tests on 21 metals, its reflectance near 633 nm missed the measured one by 4 percentage points in the median, but by 19 to 28 in copper, TiN and AuAl₂, and in an earlier test by 38 in VN."}, "notes": ["The spectrum is that of independent particles, without local fields or spin–orbit coupling. The free electrons' damping isn't calculated, but taken as 0.1 eV. The transitions between bands are smeared by 0.1 eV, and their lifetimes, which would smooth peaks and dips, are left out.", "A reflectance is a flat surface's at normal incidence, and the colour is that of its mirror reflection in daylight. They and ε are means over polarisations. The film is free-standing and has that mean ε, and the sunlight is AM1.5G. The sphere is far smaller than the wavelength, and a value for a range is a mean over photon energy. The dip is the lowest clear local minimum from 390 to 750 nm, and its place is only rough.", "The lowest plasmon is taken as the first energy at which ε₁ rises through zero with an ε₂ under 2, or under 5 if that zero is sharp. The strongest peak of energy loss can lie far higher."], "caution": "Some of these results are doubtful; see the notes after them.", "values": {"unscreened_plasma_energy_of_free_electrons_eV": 0.83, "least_unscreened_plasma_energy_over_polarisations_eV": 0.29, "polarisation_of_plasmon_and_onset": "in the direction in which the crystal conducts best", "lowest_plasmon_eV": 0.73, "interband_onset_eV": 1.39, "width_of_clear_window_above_plasmon_eV": 0.66, "reflectance_percent": {"450 nm": 17, "550 nm": 9, "633 nm": 9, "650 nm": 10}, "permittivity_at_633_nm": {"ε1": 2.9, "ε2": 0.56}, "dip_in_reflectance": {"wavelength_nm": 590, "reflectance_percent": 8}, "interband_ε2": {"0.5 eV": 0.0, "0.75 eV": 0.13, "1 eV": 5.4, "1.25 eV": 13, "1.5 eV": 2.7, "2 eV": 0.56, "3 eV": 5.6, "5 eV": 3.5}, "colour_CIELAB": {"L*": 38, "a*": 5, "b*": -19, "C*": 20}, "sunlight_absorbed_by_an_opaque_piece_percent": 78, "daylight_through_a_10_nm_film_percent": 94, "width_of_hyperbolic_range_eV": 0.43, "absorption_of_a_small_sphere_in_water_um2_per_um3": {"400 to 700 nm": 3.5, "700 to 1350 nm": 8.5}, "mean_interband_ε2_from_800_to_2500_nm": 4.8}, "structure": {"cell": {"a": 6.724, "b": 3.473, "c": 22.503, "beta": 90.69}, "sites": [["Ag", "2e", 0, 0.1103, 0.25], ["C", "4g", 0.2968, 0.3122, 0.651], ["C", "4g", 0.332, 0.3614, 0.5272], ["C", "4g", 0.3376, 0.3768, 0.4665], ["C", "4g", 0.3821, 0.4492, 0.3299], ["C", "4g", 0.4747, 0.4517, 0.6268], ["C", "4g", 0.4932, 0.4815, 0.564], ["N", "4g", 0.1491, 0.2035, 0.6714], ["N", "4g", 0.2752, 0.3792, 0.2905], ["H", "4g", 0.1986, 0.2526, 0.5478], ["Cl", "4g", 0.1313, 0.2191, 0.4273]], "relaxed_in": "r²SCAN+rVV10", "starting_structure": "a measured one from the Crystallography Open Database"}, "ground_state": {"method": "r²SCAN+rVV10", "program": "dft", "energy_above_hull_meV_per_atom": 454, "magnetic_order": "none"}, "notes_on_the_results": {"notes": ["The free electrons' plasma energy is 0.83 eV (1.4 along b, 0.4 at 22° from c and 0.3 at 23° from a). The plasmon is given for light polarised in the direction in which the crystal conducts best. With the transitions between bands, the lowest plasmon lies at 0.73 eV, where that polarisation's ε₁ rises through zero and ε₂, with the free electrons' part, is 0.46.", "Up to 8 eV, the mean ε₂ of the transitions between bands has 5 peaks, of which the lowest in energy and the most prominent are 13 at 1.2 eV, 5.6 at 3.0 eV, 6.1 at 4.8 eV and 3.1 at 7.5 eV. For light polarised in the direction in which the crystal conducts best, the ε₂ of the transitions between bands first reaches 1 at 1.39 eV. It stays under 1 from the plasmon up to 1.39 eV, which is a clear window of 0.66 eV.", "At 633 nm, depending on the polarisation, the reflectance runs from 6 to 15%, a contrast of 10 points by the unrounded values.", "Between 0.5 and 5 eV, a small sphere of it in water absorbs with its most prominent peak at 1.71 eV, where its cross-section for each volume is 79 μm² per μm³ and ε is −3.5 + 0.77i for the polarisation that absorbs most. The sphere's plasmon needs ε₁ near −3.5 and a small ε₂.", "From 1.39 eV to 1.82 eV the crystal is hyperbolic: ε₁ is negative for one polarisation and positive for another, and in both larger in size than ε₂. The loss matters least at 1.72 eV, where ε is −3.1 + 0.67i at 5° from c and 5.1 + 0.12i nearly perpendicular to the bc plane. Its lower end is set by the negative ε₁, and just beyond it ε is −17 + 17i along c. Its upper end is set by the negative ε₁, and just beyond it ε is −0.57 + 0.73i at 5° from c. The next widest such range is from 0.30 to 0.67 eV.", "Its free electrons move almost only along one direction. Such a metal often opens a gap by a Peierls distortion, which needs a larger cell or less symmetry than the relaxation allows.", "The remaining notes are on the crystal's structure and ground state.", "The ground state's Fermi level lies about 0.4 eV above a gap of about 0.3 eV, with 2 electrons between them for every 42 atoms, and about 0.4 eV below a gap of about 1.9 eV, with 2 holes between them for every 42 atoms. A functional without exact exchange, or a high symmetry, can spread out a carrier that the real crystal traps."]}, "run_times": {"this_property": ["r²SCAN+rVV10 single point with independent-particle optics (42 atoms, 112 k-points, 166 empty bands): 95 min on 16 vCPUs (AMD EPYC)."]}}